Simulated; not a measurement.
{"formula": "BaCrO4", "space_group": "Pnma", "property": "effective masses", "method": {"name": "r²SCAN without spin–orbit coupling or phonons, as the bare bands' conductivity masses, averaged over each edge's carriers at 300 K", "program": "The DFT code and BoltzTraP2 26.3.1"}, "notes": ["A carrier's mass is the harmonic mean over directions.", "The distance to the next band is the least at one k-point, among the states within 0.1 eV of the edge.", "Coordinates of k are in the reciprocal axes of the conventional cell.", "The remaining notes are on the crystal's structure and ground state.", "In a chromate or an alkali metal's vanadate, the gap in r²SCAN can be too wide, as four were by 15 to 23% in our tests."], "caution": "Some of these results are doubtful; see the notes after them.", "structure": {"cell": {"a": 9.102, "b": 5.534, "c": 7.337}, "sites": [["Ba", "4c", 0.1836, 0.25, 0.1556], ["Cr", "4c", 0.058, 0.25, 0.6939], ["O", "4c", 0.1822, 0.25, 0.5334], ["O", "4c", 0.3907, 0.25, 0.8856], ["O", "8d", 0.0816, 0.0091, 0.8222]], "relaxed_in": "r²SCAN", "starting_structure": "a calculated one from the Materials Project"}, "values": {"electron_mass_mₑ": 9.1, "electron_masses_by_direction_mₑ": {"along a": 6.8, "along b": 9.9, "along c": 12}, "electron_density_of_states_mass_mₑ": 11, "effective_density_of_conduction_states_at_300_K_per_cm3": 9.4e+20, "conduction_bottom_at": "Γ", "distance_to_the_next_conduction_band_eV": 0.0, "hole_mass_mₑ": 5.1, "hole_masses_by_direction_mₑ": {"along b": 2.4, "along c": 7.2, "along a": 25}, "hole_density_of_states_mass_mₑ": 9.7, "effective_density_of_valence_states_at_300_K_per_cm3": 7.6e+20, "valence_top_at": "zone-boundary point k = (0.5, 0, 0.5)", "distance_to_the_next_valence_band_eV": 0.0}, "ground_state": {"method": "r²SCAN", "program": "dft", "energy_above_hull_meV_per_atom": 0, "magnetic_order": "none"}, "notes_on_the_results": {"notes": ["Two bands meet at the valence top."], "on_the_method": {"known_error": "We have no test on bands as narrow as its electrons' and holes', whose masses depend strongly on the functional, and whose real carriers often hop as small polarons."}}, "run_times": {"this_property": ["r²SCAN single point with band energies, 5 runs (24 atoms, 24 k-points): from 9 s (bands at 36 k-points) to 49 s (bands at 320 k-points) on 16 vCPUs, summing to 2.8 min.", "r²SCAN single point with band energies (24 atoms, 24 k-points, bands at 2 k-points): 20 s on 4 vCPUs (AMD EPYC).", "BoltzTraP2, band interpolation and Boltzmann transport (24 atoms, 18 bands, 459 irreducible k-points): 8 s on 4 vCPUs (AMD EPYC).", "Together these used 47 vCPU-minutes."]}}